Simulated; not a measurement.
{"formula": "Cu3Se2", "space_group": "P-42_1m", "property": "Bader charges", "method": {"name": "r²SCAN, with Bader's analysis of the density", "program": "our DFT code", "known_error": "In our tests on over 100 crystals, our DFT code's and VASP's mean charges of an element differed by 0.01 e in the median, and by about 0.3 e at most, in perchlorates, where our DFT code's match a calculation with all the electrons."}, "notes": ["A Bader charge is not an oxidation state: in a salt it's usually smaller, and in an alloy it also counts how the atoms share the space.", "Our own script averages the atoms' charges, and gives any maximum of the density on a bond between two like atoms of a non-metal or metalloid to those atoms.", "Electrons between the atoms, as in an electride, count as an atom's unless the density has a maximum there."], "caution": "The crystal's structure or ground state is in some doubt; see the notes after the results.", "values": {"mean_charges_e": {"Cu": 0.41, "Se": -0.62}, "mean_basin_volumes_Å3": {"Cu": 13.1, "Se": 23.7}}, "structure": {"cell": {"a": 6.336, "c": 4.32}, "sites": [["Cu", "2a", 0, 0, 0], ["Cu", "4e", 0.145, 0.645, 0.2396], ["Se", "4e", 0.2697, 0.7697, 0.7356]], "relaxed_in": "r²SCAN", "starting_structure": "a measured one from the Crystallography Open Database"}, "ground_state": {"method": "r²SCAN", "program": "our DFT code", "energy_above_hull_meV_per_atom": 0, "magnetic_order": "ferromagnetic", "kind_of_order_is_decided_in_this_method": false}, "notes_on_the_results": {"notes": ["The remaining notes are on the crystal's structure and ground state.", "The magnetic order is undecided, since the lowest states are too close to rank with confidence. DFT often gives a metal weak moments that the real one lacks, so this one's may not be real."]}, "run_times": {"this_property": ["Our DFT code, r²SCAN single point with Bader charges (10 atoms, 504 k-points, spin-polarised): 5.2 min on 4 vCPUs (Intel Xeon)."]}}